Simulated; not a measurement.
{"formula": "Zn3Ga", "space_group": "Pm-3m", "property": "relaxed structure and formation energy", "method": {"name": "r²SCAN", "program": "dft", "known_error": "On alloys and other crystals with few anions or none in our tests, it missed measured formation enthalpies by 0.05 eV per atom and volumes by 1.5% on average. Its competing phases and elements may have used any of our builds. Put on one zero, their energies agreed within 0.13 meV per atom in nine of ten, but about one magnetic run in fifty ended in another state."}, "notes": ["A learned potential took the relaxation's first steps, and DFT finished it. No distortion of lower symmetry was looked for, except any that an order of spins or orbitals brings, so the crystal may be unstable against one.", "The hull is built from a list of measured and predicted phases of these elements, in the same method. Most of those were relaxed by a learned potential and then loosely by DFT, which in a few left the potential's cell as it was.", "The states at the Fermi level are averaged over about 0.1 eV.", "The formation energy is relative to hcp Zn and α-Ga."], "caution": "Some of these results are doubtful; see the notes after them.", "values": {"formation_energy_eV_per_atom": 0.066, "energy_above_hull_meV_per_atom": 66, "cohesive_energy_eV_per_atom": 1.75, "band_gap_eV": 0.0, "states_at_fermi_level_per_eV_per_atom": 0.28, "unenhanced_sommerfeld_coefficient_mJ_per_K2_per_mol_of_atoms": 0.67, "density_g_per_cm3": 7.33, "volume_Å3_per_atom": 15.07, "magnetic_order": "none", "dimensions_of_bonding": 3, "is_polar": false, "nearest_neighbours_Å": {"Zn–Ga": 2.77, "Zn–Zn": 2.77}, "neighbours": {"Zn": "8 Zn at 2.77 Å and 4 Ga at 2.77 Å [cuboctahedron]", "Ga": "12 Zn at 2.77 Å [cuboctahedron]"}, "shortest_distances_of_other_pairs_Å": {"Ga–Ga": 3.92}, "lowest_mixture_of_other_formulas": [{"formula": "Zn", "share_of_atoms": 0.75}, {"formula": "Ga", "share_of_atoms": 0.25}], "energy_above_that_mixture_meV_per_atom": 66}, "structure": {"cell": {"a": 3.921}, "sites": [["Zn", "3c", 0, 0.5, 0.5], ["Ga", "1a", 0, 0, 0]], "relaxed_in": "r²SCAN", "before_relaxation": {"source": "a calculated one, made by putting other elements into a structure from the Materials Project or the Crystallography Open Database and relaxing it with the learned potential PET-OMat", "space_group": "Pm-3m", "cell": {"a": 3.987}, "sites": [["Zn", "3c", 0, 0.5, 0.5], ["Ga", "1a", 0, 0, 0]]}}, "notes_on_the_results": {"notes": ["In a separate calculation of its elastic constants at 0 K, a strain lowered the structure's energy, so it came out mechanically unstable. These values are for it undistorted.", "Another structure of this formula, one from Alexandria in space group I4/mmm, lies 1 meV per atom above the crystal, which counts as a tie, and has nearly the same volume.", "No lower state came from starting with parallel spins."]}, "run_times": {"relaxation_and_ground_state": ["The learned potential PET-MAD, first guess at the structure, which DFT may not use (4 atoms): 21 s on 4 vCPUs (AMD EPYC).", "r²SCAN single point, 4 runs (4 atoms): from 4 s (128 k-points, spin-polarised) to 5 s (9×9×9 k-mesh, spin-polarised, light settings) on 4 vCPUs (AMD EPYC), summing to 17 s.", "r²SCAN relaxation, 2 runs (4 atoms): 6 s (686 k-points, 5 steps) and 9 s (3,456 k-points, 4 steps) on 4 vCPUs (AMD EPYC).", "r²SCAN single point with band energies (4 atoms, 686 k-points, bands at 140 k-points): 4 s on 4 vCPUs (AMD EPYC).", "Together these used 3.8 vCPU-minutes."]}}